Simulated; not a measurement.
{"formula": "GdB6", "space_group": "Pm-3m", "property": "relaxed structure and ground state", "method": {"name": "PBE+D3", "program": "dft", "in_general": "The crystal is relaxed with density functional theory in a plane-wave PAW code, using PBE+D3, with spin. That is PBE, a GGA functional, with the D3(BJ) correction for dispersion forces. DFT starts from a learned potential's guess (PET-MAD or PET-OMat) where that lies near the starting structure, and from the starting structure too where the guess goes far. A few collinear magnetic orders are tried wherever a moment survives, and the relaxation keeps the starting symmetry unless such an order lowers it. All this is at 0 K, for perfectly ordered crystals, without zero-point energy, spin–orbit coupling or a Hubbard U."}, "values": {"volume_Å3_per_atom": 9.7, "density_g_per_cm3": 5.43, "formation_energy_eV_per_atom": -0.48, "band_gap_eV": 0.0, "magnetic_order": "antiferromagnetic", "net_spin_moment_μB_per_formula_unit": 0.0, "largest_atomic_spin_moment_μB": 6.78}, "structure": {"cell": {"a": 4.079}, "sites": [["Gd", "1a", 0, 0, 0], ["B", "6f", 0.1989, 0.5, 0.5]], "relaxed_in": "PBE+D3", "starting_structure": "a measured one from the Crystallography Open Database", "before_relaxation": {"space_group": "Pm-3m", "cell": {"a": 4.112}, "sites": [["Gd", "1a", 0, 0, 0], ["B", "6f", 0.207, 0.5, 0.5]]}}, "measured": ["Measured at an unlisted temperature: a = 4.112 Å (Comptes Rendus Hebdomadaires des Seances de l'Academie des Sciences 234, 2621, 1952; COD 1009053). The relaxed volume is 2.4% smaller. In the measured cell, the relaxed fractional coordinates put every atom within 0.04 Å of its measured place."], "notes_on_the_results": {"notes": ["Relaxed GdB₆: space group Pm-3m, 7 atoms in the primitive cell, 9.70 Å³ per atom, 5.43 g/cm³", "Neighbours: Gd has 24 B at 3.00 Å. B has 5 B (1 at 1.62 and 4 at 1.74 Å) and 4 Gd at 3.00 Å.", "Formation energy: −0.480 eV per atom, from hcp Gd (space group P6_3/mmc, antiferromagnetic in PBE+D3, unlike the real metal) and α-rhombohedral B (space group R-3m).", "Magnetism: antiferromagnetic, with no net moment. Spins are opposed in 2/3 of the Gd–Gd pairs at 4.08 Å and in 2/3 at 5.77 Å. The spins form alternating (110) layers, 2.9 Å apart. The moments within atomic spheres, whose radii are about 0.4 of each atom's shortest bond and so grow with it, are Gd ±6.78 μB.", "This is the lowest state found from four collinear starts. On the structure relaxed from parallel spins, rougher runs with fewer k-points give the states these energies in meV per Gd, by the share of Gd–Gd pairs that are opposed: this order (2/3 at 4.08 Å), −3.0; parallel, 0; all at 4.08 Å, +5.6; 1/3 at 4.08 Å, +12.2. With the full k-points, and relaxed only where that promised a gain, this state lies 9.0 meV per Gd below parallel spins. This order promised next to none, so its structure is the one to which the parallel start relaxed.", "Band gap (PBE+D3): none, so it is a metal. Its electrons could fill whole bands, but these overlap the next by at least 1.91 eV. The density of states at the Fermi level, averaged over about 0.1 eV, is 0.24 per eV per atom."]}, "run_times": {"this_calculation": ["PBE+D3 single point, 8 runs (spin-polarised): from 2 s (7 atoms, 128 k-points) to 69 s (14 atoms, 686 k-points) on 4 vCPUs, summing to 2.1 min.", "PBE+D3 relaxation (7 atoms, 9×9×9 k-mesh, spin-polarised, 5 steps): 20 s on 4 vCPUs (Intel Xeon).", "PBE+D3 single point with band energies (14 atoms, 686 k-points, bands at 163 k-points, spin-polarised): 15 s on 16 vCPUs (AMD EPYC).", "s-dftd3, D3 dispersion energies at several volumes (7 atoms): 1 s on 4 vCPUs (AMD EPYC).", "Together these used 14 vCPU-minutes."]}}